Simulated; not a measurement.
{"series": "Exchange of X in RuX3 with H2O, in the gas", "what_changes": "the ligand X", "about": "These values are gathered from the members' own records, and the series may have further members that aren't given here. A pair of members is compared in the methods that have both. The methods disagree on it if two put it in opposite orders, each by more than any stated margin, and it's otherwise too close to tell if one is within that margin. Signs are counted likewise. A percentage is null where the mean size is within the margin. Agreement between methods doesn't show that they're right.", "quantities": [{"quantity": "the reaction's enthalpy at 298 K, in kJ/mol", "methods_and_checks": ["Single points, in Gaussian bases, on PBE0-D3(BJ) structures, with shared vibrational and spin–orbit terms. CCSD(T) is in a triple-zeta basis, with MP2's correction to quadruple zeta. A member may never have been made. The check that follows covers only the members that are marked as within it. On 30 measured exchange enthalpies (nearly all the mean, per ligand, of replacing all of a centre's halides, methyls or hydrides with HF or water), ωB97M-V is off by a mean of 5 kJ/mol (11%), and passes the marks that were set beforehand."], "members": [{"member": "Ru(acac)3 (X = acac, acetylacetonato)", "ωB97M-V": 144.4, "PBE0-D3(BJ)": 130.9, "r²SCAN-D4": 142.9, "ωB97M(2)": 151.8}, {"member": "Ru(hfac)3 (X = hfac, hexafluoroacetylacetonato)", "ωB97M-V": 153.5, "PBE0-D3(BJ)": 141.2, "r²SCAN-D4": 155.2, "ωB97M(2)": 160.7}, {"member": "Ru(Me-amd)3 (X = Me-amd, N,N'-dimethylacetamidinato)", "ωB97M-V": 98.3, "PBE0-D3(BJ)": 102.9, "r²SCAN-D4": 94.6, "ωB97M(2)": 110.3}, {"member": "Ru(iPr-amd)3 (X = iPr-amd, N,N'-diisopropylacetamidinato)", "ωB97M-V": 105.2, "PBE0-D3(BJ)": 93.0, "r²SCAN-D4": 82.8, "ωB97M(2)": 108.6}, {"member": "Ru(dmap)3 (X = dmap, 1-dimethylamino-2-propoxo)", "ωB97M-V": 36.9, "PBE0-D3(BJ)": 23.8, "r²SCAN-D4": 24.2, "ωB97M(2)": 39.7}], "agreement": {"margin": 4.0, "all methods": {"on_each_member's_sign": {"agree": 5, "disagree": 0}, "on_each_pair's_order": {"agree": 9, "disagree": 1}}, "PBE0-D3(BJ) against ωB97M-V": {"on_each_member's_sign": {"agree": 5, "disagree": 0}, "on_each_pair's_order": {"agree": 9, "disagree": 1}, "mean_difference": -9.3, "mean_absolute_difference_as_percent_of_the_mean_size": 10.3, "mean_absolute_difference_in_changes_between_members_as_percent_of_their_mean_size": 13.3}, "r²SCAN-D4 against ωB97M-V": {"on_each_member's_sign": {"agree": 5, "disagree": 0}, "on_each_pair's_order": {"agree": 9, "disagree": 1}, "mean_difference": -7.72, "mean_absolute_difference_as_percent_of_the_mean_size": 7.8, "mean_absolute_difference_in_changes_between_members_as_percent_of_their_mean_size": 21.3}, "ωB97M(2) against ωB97M-V": {"on_each_member's_sign": {"agree": 5, "disagree": 0}, "on_each_pair's_order": {"agree": 9, "disagree": 0, "too_close_to_tell": 1}, "mean_difference": 6.56, "mean_absolute_difference_as_percent_of_the_mean_size": 6.1, "mean_absolute_difference_in_changes_between_members_as_percent_of_their_mean_size": 8.0}}}, {"quantity": "the saddle point's enthalpy over the separate reactants at 298 K, in kJ/mol", "methods_and_checks": ["Single points, in Gaussian bases, on PBE0-D3(BJ) structures, with shared vibrational and spin–orbit terms. CCSD(T) is in a triple-zeta basis, with MP2's correction to quadruple zeta. A member may never have been made. The check that follows covers only the members that are marked as within it. A check on 9 measured activation energies (of β-hydride elimination from alkyls of B, Al and Ga, and of the decay of SiH4, Si2H6 and GeH4) missed its marks, as only 5 gave a saddle in PBE0. With ωB97M-V added for such saddles, 9 of the same cases give one, and ωB97M-V is off by a mean of 10 kJ/mol (6.3%), and most on Si2H6, whose saddle lies under its products. Its changes between like molecules are 83% off, and too few are clear for a verdict. Any complex of the two reactants isn't calculated here. Where a Lewis acid meets a base such as NH3 or H2O, the barrier from their complex can be higher by 100 kJ/mol or more."], "members": [{"member": "Ru(acac)3 (X = acac, acetylacetonato)", "note": "In enthalpy the saddle lies below the separate products, so parting those takes more than this barrier.", "ωB97M-V": 87.3, "PBE0-D3(BJ)": 88.2, "r²SCAN-D4": 88.3, "ωB97M(2)": 93.9}, {"member": "Ru(hfac)3 (X = hfac, hexafluoroacetylacetonato)", "note": "In enthalpy the saddle lies below the separate products, so parting those takes more than this barrier. ", "ωB97M-V": 98.5, "PBE0-D3(BJ)": 108.1, "r²SCAN-D4": 108.4, "ωB97M(2)": 110.8}, {"member": "Ru(Me-amd)3 (X = Me-amd, N,N'-dimethylacetamidinato)", "note": "In enthalpy the saddle lies below the separate products, so parting those takes more than this barrier.", "ωB97M-V": 19.2, "PBE0-D3(BJ)": 23.2, "r²SCAN-D4": 15.2, "ωB97M(2)": 25.9}, {"member": "Ru(iPr-amd)3 (X = iPr-amd, N,N'-diisopropylacetamidinato)", "note": "In enthalpy the saddle lies below the separate products, so parting those takes more than this barrier.", "ωB97M-V": 58.3, "PBE0-D3(BJ)": 59.9, "r²SCAN-D4": 50.0, "ωB97M(2)": 64.4}, {"member": "Ru(dmap)3 (X = dmap, 1-dimethylamino-2-propoxo)", "note": "The saddle lies below the separate reactants, which first bind to each other. In enthalpy the saddle lies below the separate products, so parting those takes more than this barrier.", "ωB97M-V": -16.2, "PBE0-D3(BJ)": -22.6, "r²SCAN-D4": -27.9, "ωB97M(2)": -9.4}], "agreement": {"margin": 4.0, "all methods": {"on_each_member's_sign": {"agree": 5, "disagree": 0}, "on_each_pair's_order": {"agree": 10, "disagree": 0}}, "PBE0-D3(BJ) against ωB97M-V": {"on_each_member's_sign": {"agree": 5, "disagree": 0}, "on_each_pair's_order": {"agree": 10, "disagree": 0}, "mean_difference": 1.94, "mean_absolute_difference_as_percent_of_the_mean_size": 8.1, "mean_absolute_difference_in_changes_between_members_as_percent_of_their_mean_size": 11.8}, "r²SCAN-D4 against ωB97M-V": {"on_each_member's_sign": {"agree": 5, "disagree": 0}, "on_each_pair's_order": {"agree": 10, "disagree": 0}, "mean_difference": -2.62, "mean_absolute_difference_as_percent_of_the_mean_size": 12.5, "mean_absolute_difference_in_changes_between_members_as_percent_of_their_mean_size": 17.6}, "ωB97M(2) against ωB97M-V": {"on_each_member's_sign": {"agree": 5, "disagree": 0}, "on_each_pair's_order": {"agree": 10, "disagree": 0}, "mean_difference": 7.7, "mean_absolute_difference_as_percent_of_the_mean_size": 13.8, "mean_absolute_difference_in_changes_between_members_as_percent_of_their_mean_size": 4.2}}}]}